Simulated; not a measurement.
{"formula": "Lu4Al2O9", "space_group": "P2_1/c", "property": "Bader charges", "method": {"name": "r²SCAN, with Bader's analysis of the density", "program": "our DFT code", "known_error": "In our tests on over 100 crystals, our DFT code's and VASP's mean charges of an element differed by 0.01 e in the median, and by about 0.3 e at most, in perchlorates, where our DFT code's match a calculation with all the electrons."}, "notes": ["Sites are numbered by element in the order of the structure's list, and are given only where an element's atoms differ by 0.05 e or more.", "A Bader charge is not an oxidation state: in a salt it's usually smaller, and in an alloy it also counts how the atoms share the space.", "Our own script averages the atoms' charges, and gives any maximum of the density on a bond between two like atoms of a non-metal or metalloid to those atoms.", "The remaining notes are on the crystal's structure and ground state.", "The gap in r²SCAN is typically 20 to 30% too narrow, by our tests."], "values": {"mean_charges_e": {"Lu": 2.23, "Al": 2.55, "O": -1.56}, "charges_of_unlike_sites_e": {"O1": -1.58, "O2": -1.56, "O3": -1.58, "O4": -1.47, "O5": -1.57, "O6": -1.65, "O7": -1.44, "O8": -1.59, "O9": -1.57}, "mean_basin_volumes_Å3": {"Lu": 12.0, "Al": 3.6, "O": 15.2}}, "structure": {"cell": {"a": 7.167, "b": 10.219, "c": 11.019, "beta": 107.87}, "sites": [["Lu", "4e", 0.0859, 0.1161, 0.412], ["Lu", "4e", 0.234, 0.6176, 0.7164], ["Lu", "4e", 0.2748, 0.0994, 0.8022], ["Lu", "4e", 0.4074, 0.633, 0.0563], ["Al", "4e", 0.0874, 0.6736, 0.3885], ["Al", "4e", 0.4514, 0.1686, 0.1231], ["O", "4e", 0.0278, 0.5144, 0.3355], ["O", "4e", 0.037, 0.237, 0.7465], ["O", "4e", 0.1149, 0.7383, 0.5402], ["O", "4e", 0.1895, 0.0057, 0.607], ["O", "4e", 0.3167, 0.2353, 0.9776], ["O", "4e", 0.3197, 0.7228, 0.3845], ["O", "4e", 0.3339, -0.0002, 0.3899], ["O", "4e", 0.4313, 0.0009, 0.1388], ["O", "4e", 0.4754, 0.2488, 0.7674]], "relaxed_in": "r²SCAN", "starting_structure": "a calculated one from the Materials Project"}, "ground_state": {"method": "r²SCAN", "program": "our DFT code", "energy_above_hull_meV_per_atom": 42, "magnetic_order": "none"}, "run_times": {"this_property": ["Our DFT code, r²SCAN single point with Bader charges (60 atoms, 48 k-points): 97 s on 16 vCPUs (Intel Xeon)."]}}